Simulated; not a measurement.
{"formula": "C14H18N2O4S", "space_group": "P-1", "property": "electric field gradients and quadrupole couplings", "method": {"name": "r²SCAN+rVV10", "program": "dft", "known_error": "In our tests on 74 crystals, 83 quadrupole couplings of various elements lay typically 10% from the measured ones, and within 25% four times in five, though small ones can be far off."}, "notes": ["The gradients are for atoms at rest. Vzz is the tensor's principal value of largest size. A coupling is the size of eQVzz/h, for the isotope's tabulated quadrupole moment Q (Stone, IAEA, INDC(NDS)-0833, 2021). A site's number counts its element's sites in the structure's order.", "Our tests had no ²H, and no ¹⁴N in a molecule. Where water or a CH₃, NH₃ or NH₄ group turns, a measured coupling is an average, and can be far smaller.", "The remaining notes are on the crystal's structure and ground state.", "In a crystal of molecules, the gap in r²SCAN+rVV10 was typically 35 to 45% narrower than by G₀W₀ in our tests."], "caution": "Some of these results are doubtful; see the notes after them.", "structure": {"cell": {"a": 5.625, "b": 9.513, "c": 13.41, "alpha": 73.39, "beta": 84.37, "gamma": 81.15}, "sites": [["C", "2i", 0.0073, 0.2737, 0.201], ["C", "2i", 0.0504, 0.8375, 0.7011], ["C", "2i", 0.0876, 0.1587, 0.7798], ["C", "2i", 0.088, 0.7907, 0.0603], ["C", "2i", 0.0946, 0.2218, 0.8608], ["C", "2i", 0.1062, 0.9159, 0.2216], ["C", "2i", 0.2099, 0.3725, 0.4422], ["C", "2i", 0.238, 0.8232, 0.6285], ["C", "2i", 0.2804, 0.8651, 0.0629], ["C", "2i", 0.2907, 0.9279, 0.1438], ["C", "2i", 0.311, 0.3858, 0.0738], ["C", "2i", 0.3465, 0.5498, 0.66], ["C", "2i", 0.4102, 0.5396, 0.3106], ["C", "2i", 0.4452, 0.2772, 0.4761], ["H", "2i", 0.0823, 0.7414, -0.003], ["H", "2i", 0.0799, 0.367, 0.5086], ["H", "2i", 0.1358, 0.3318, 0.3846], ["H", "2i", 0.2285, 0.1672, 0.7179], ["H", "2i", 0.2472, 0.4978, 0.0794], ["H", "2i", 0.2429, 0.2817, 0.8623], ["H", "2i", 0.2239, 0.5382, 0.7286], ["H", "2i", 0.2729, 0.9248, 0.5709], ["H", "2i", 0.2333, 0.3749, 0.0054], ["H", "2i", 0.2727, 0.5106, 0.6017], ["H", "2i", 0.3394, 0.5048, 0.2492], ["H", "2i", 0.369, 0.2158, 0.2161], ["H", "2i", 0.4249, 0.8726, 0.0026], ["H", "2i", 0.4426, 0.9824, 0.1489], ["H", "2i", 0.4285, 0.6572, 0.2817], ["H", "2i", 0.4172, 0.1616, 0.5055], ["H", "2i", 0.5064, 0.3716, 0.0647], ["H", "2i", 0.4825, 0.6889, 0.4626], ["O", "2i", 0.0184, 0.8928, 0.4192], ["O", "2i", 0.1542, 0.6404, 0.8505], ["O", "2i", 0.2429, 0.524, 0.3983], ["O", "2i", 0.3756, 0.0095, 0.3282], ["N", "2i", 0.2412, 0.2769, 0.1678], ["N", "2i", 0.3773, 0.7049, 0.6126], ["S", "2i", 0.1238, 0.9901, 0.3276]], "relaxed_in": "r²SCAN+rVV10", "starting_structure": "a measured one from the Crystallography Open Database"}, "values": {"sites": {"C1": {"Vzz_1e21_V_per_m2": 2.97, "asymmetry": 0.3}, "C2": {"Vzz_1e21_V_per_m2": -2.31, "asymmetry": 0.94}, "C3": {"Vzz_1e21_V_per_m2": 3.13, "asymmetry": 0.17}, "C4": {"Vzz_1e21_V_per_m2": 3.46, "asymmetry": 0.03}, "C5": {"Vzz_1e21_V_per_m2": 2.94, "asymmetry": 0.12}, "C6": {"Vzz_1e21_V_per_m2": -2.15, "asymmetry": 0.38}, "C7": {"Vzz_1e21_V_per_m2": 3.85, "asymmetry": 0.35}, "C8": {"Vzz_1e21_V_per_m2": 3.51, "asymmetry": 0.89}, "C9": {"Vzz_1e21_V_per_m2": 2.91, "asymmetry": 0.15}, "C10": {"Vzz_1e21_V_per_m2": 3.06, "asymmetry": 0.17}, "C11": {"Vzz_1e21_V_per_m2": 3.23, "asymmetry": 0.22}, "C12": {"Vzz_1e21_V_per_m2": 3.26, "asymmetry": 0.38}, "C13": {"Vzz_1e21_V_per_m2": 3.49, "asymmetry": 0.29}, "C14": {"Vzz_1e21_V_per_m2": 3.27, "asymmetry": 0.22}, "H1": {"Vzz_1e21_V_per_m2": 2.75, "asymmetry": 0.06, "isotope": "2H", "quadrupole_coupling_size_MHz": 0.19, "highest_NQR_line_MHz": 0.145}, "H2": {"Vzz_1e21_V_per_m2": 2.62, "asymmetry": 0.05, "isotope": "2H", "quadrupole_coupling_size_MHz": 0.181, "highest_NQR_line_MHz": 0.138}, "H3": {"Vzz_1e21_V_per_m2": 2.62, "asymmetry": 0.06, "isotope": "2H", "quadrupole_coupling_size_MHz": 0.181, "highest_NQR_line_MHz": 0.139}, "H4": {"Vzz_1e21_V_per_m2": 2.82, "asymmetry": 0.07, "isotope": "2H", "quadrupole_coupling_size_MHz": 0.195, "highest_NQR_line_MHz": 0.149}, "H5": {"Vzz_1e21_V_per_m2": 2.75, "asymmetry": 0.08, "isotope": "2H", "quadrupole_coupling_size_MHz": 0.19, "highest_NQR_line_MHz": 0.146}, "H6": {"Vzz_1e21_V_per_m2": 2.87, "asymmetry": 0.07, "isotope": "2H", "quadrupole_coupling_size_MHz": 0.198, "highest_NQR_line_MHz": 0.152}, "H7": {"Vzz_1e21_V_per_m2": 2.73, "asymmetry": 0.09, "isotope": "2H", "quadrupole_coupling_size_MHz": 0.189, "highest_NQR_line_MHz": 0.146}, "H8": {"Vzz_1e21_V_per_m2": 2.75, "asymmetry": 0.1, "isotope": "2H", "quadrupole_coupling_size_MHz": 0.19, "highest_NQR_line_MHz": 0.147}, "H9": {"Vzz_1e21_V_per_m2": 2.81, "asymmetry": 0.07, "isotope": "2H", "quadrupole_coupling_size_MHz": 0.194, "highest_NQR_line_MHz": 0.149}, "H10": {"Vzz_1e21_V_per_m2": 2.64, "asymmetry": 0.06, "isotope": "2H", "quadrupole_coupling_size_MHz": 0.182, "highest_NQR_line_MHz": 0.14}, "H11": {"Vzz_1e21_V_per_m2": 2.61, "asymmetry": 0.06, "isotope": "2H", "quadrupole_coupling_size_MHz": 0.18, "highest_NQR_line_MHz": 0.138}, "H12": {"Vzz_1e21_V_per_m2": 3.49, "asymmetry": 0.18, "isotope": "2H", "quadrupole_coupling_size_MHz": 0.242, "highest_NQR_line_MHz": 0.192}, "H13": {"Vzz_1e21_V_per_m2": 2.89, "asymmetry": 0.06, "isotope": "2H", "quadrupole_coupling_size_MHz": 0.2, "highest_NQR_line_MHz": 0.153}, "H14": {"Vzz_1e21_V_per_m2": 2.88, "asymmetry": 0.05, "isotope": "2H", "quadrupole_coupling_size_MHz": 0.199, "highest_NQR_line_MHz": 0.152}, "H15": {"Vzz_1e21_V_per_m2": 2.72, "asymmetry": 0.07, "isotope": "2H", "quadrupole_coupling_size_MHz": 0.188, "highest_NQR_line_MHz": 0.144}, "H16": {"Vzz_1e21_V_per_m2": 2.75, "asymmetry": 0.08, "isotope": "2H", "quadrupole_coupling_size_MHz": 0.19, "highest_NQR_line_MHz": 0.147}, "H17": {"Vzz_1e21_V_per_m2": 2.75, "asymmetry": 0.08, "isotope": "2H", "quadrupole_coupling_size_MHz": 0.19, "highest_NQR_line_MHz": 0.147}, "H18": {"Vzz_1e21_V_per_m2": 2.63, "asymmetry": 0.06, "isotope": "2H", "quadrupole_coupling_size_MHz": 0.182, "highest_NQR_line_MHz": 0.139}, "O1": {"Vzz_1e21_V_per_m2": 12.2, "asymmetry": 0.16, "isotope": "17O", "quadrupole_coupling_size_MHz": 7.58, "highest_NQR_line_MHz": 2.26}, "O2": {"Vzz_1e21_V_per_m2": -14.6, "asymmetry": 0.38, "isotope": "17O", "quadrupole_coupling_size_MHz": 9.02, "highest_NQR_line_MHz": 2.63}, "O3": {"Vzz_1e21_V_per_m2": -18.7, "asymmetry": 0.88, "isotope": "17O", "quadrupole_coupling_size_MHz": 11.6, "highest_NQR_line_MHz": 3.12}, "O4": {"Vzz_1e21_V_per_m2": 12.0, "asymmetry": 0.23, "isotope": "17O", "quadrupole_coupling_size_MHz": 7.4, "highest_NQR_line_MHz": 2.2}, "N1": {"Vzz_1e21_V_per_m2": -7.72, "asymmetry": 0.22, "Vzz_axis": "at 88° to the line to its nearest atom, an H", "isotope": "14N", "quadrupole_coupling_size_MHz": 3.82, "highest_NQR_line_MHz": 3.07}, "N2": {"Vzz_1e21_V_per_m2": -7.56, "asymmetry": 0.09, "Vzz_axis": "at 83° to its shortest bond (to C)", "isotope": "14N", "quadrupole_coupling_size_MHz": 3.74, "highest_NQR_line_MHz": 2.88}, "S": {"Vzz_1e21_V_per_m2": -1.52, "asymmetry": 0.2, "isotope": "33S", "quadrupole_coupling_size_MHz": 2.54, "highest_NQR_line_MHz": 1.28}}}, "ground_state": {"method": "r²SCAN+rVV10", "program": "dft", "energy_above_hull_meV_per_atom": 224, "magnetic_order": "none"}, "notes_on_the_results": {"notes": ["By Löwdin's projections, N1's p orbital along the axis of Vzz holds 1.62 electrons, and the two across it 1.23 each on average; N2's p orbital along the axis of Vzz holds 1.53 electrons, and the two across it 1.18 each on average. These counts move charge from anions to cations, so they compare only between sites with like neighbours, and to about 0.03 electron. In our tests such counts followed large changes of a gradient, but not always those of about 10%.", "Where the asymmetry is near 1, Vzz's sign and axis say little."]}, "run_times": {"this_property": ["r²SCAN+rVV10 single point with electric field gradients (78 atoms, 72 k-points): 40 s on 16 vCPUs (Intel Xeon).", "r²SCAN+rVV10 single point (78 atoms, 72 k-points): 47 s on 16 vCPUs (AMD EPYC).", "Together these used 23 vCPU-minutes."]}}